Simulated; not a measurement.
{"formula": "Zr4RuRh3", "space_group": "I4/mmm", "property": "electric field gradients and quadrupole couplings", "method": {"name": "r²SCAN", "program": "dft", "known_error": "In our tests on 74 crystals, 83 quadrupole couplings of various elements lay typically 10% from the measured ones, and within 25% four times in five, though small ones can be far off."}, "notes": ["The gradients are for atoms at rest. Vzz is the tensor's principal value of largest size. A coupling is the size of eQVzz/h, for the isotope's tabulated quadrupole moment Q (Stone, IAEA, INDC(NDS)-0833, 2021). A site's number counts its element's sites in the structure's order."], "caution": "Some of these results are doubtful; see the notes after them.", "values": {"sites": {"Zr": {"Vzz_1e21_V_per_m2": 1.85, "asymmetry": 0.31, "isotope": "91Zr", "quadrupole_coupling_size_MHz": 7.88, "highest_NQR_line_MHz": 2.32}, "Ru": {"Vzz_1e21_V_per_m2": 0.5, "asymmetry": 0.0, "Vzz_axis": "along c", "isotope": "101Ru", "quadrupole_coupling_size_MHz": 5.51, "highest_NQR_line_MHz": 1.65}, "Rh1": {"Vzz_1e21_V_per_m2": 1.73, "asymmetry": 0.0}, "Rh2": {"Vzz_1e21_V_per_m2": null}}}, "structure": {"cell": {"a": 4.57, "c": 13.46}, "sites": [["Zr", "8g", 0, 0.5, 0.1245], ["Ru", "2a", 0, 0, 0], ["Rh", "2b", 0, 0, 0.5], ["Rh", "4e", 0, 0, 0.2448]], "relaxed_in": "r²SCAN", "starting_structure": "a calculated one from the Alexandria database"}, "ground_state": {"method": "r²SCAN", "program": "dft", "energy_above_hull_meV_per_atom": 66, "magnetic_order": "none"}, "notes_on_the_results": {"notes": ["In 10²¹ V/m², Vzz comes out as −0.12 (asymmetry 0.00) at Rh2. That isn't given as a value, since it changes much with the k-points.", "At Ru, a coarser mesh of k-points changes the gradient by 17%.", "By Löwdin's projections, Ru's d orbitals hold 7.45 electrons, and dxy + dx²−y² − (dxz + dyz)/2 − dz² is −0.02, with z along the axis of Vzz. These counts move charge from anions to cations, so they compare only between sites with like neighbours, and to about 0.03 electron. A positive imbalance makes Vzz more positive, but uneven p orbitals, which aren't counted, often outweigh it.", "At Zr and Rh1, a coarser mesh of k-points may change the gradient by up to a quarter, or by 0.04 × 10²¹ V/m² where it is small."]}, "run_times": {"this_property": ["r²SCAN single point with electric field gradients (8 atoms, 3,087 k-points): 23 s on 16 vCPUs (Intel Xeon).", "r²SCAN single point with electric field gradients (8 atoms, 1,600 k-points): 45 s on 4 vCPUs (Intel Xeon).", "r²SCAN single point (8 atoms, 800 k-points): 38 s on 4 vCPUs (Intel Xeon).", "Together these used 12 vCPU-minutes."]}}